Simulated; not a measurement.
{"formula": "LaGaO3", "space_group": "Pnma", "property": "point defect", "of": {"defect": "Nd on La's site"}, "method": {"name": "r²SCAN supercell at one k-point, searched from several starting structures in PBEsol, corrected for its size, and set against HSE06's band edges, with the 4f electrons of Nd held in the core, as many as Nd³⁺ has", "program": "VASP 6.6.1, with our DFT code for the band edges and the permittivity, and pydefect 0.10.1 for the correction", "known_error": "This sort of defect wasn't checked systematically, but donors' levels deeper than 0.1 eV were 0.4 eV from measured ones on average, and anion vacancies' 0.6 eV; any level at which the 4f shell of Nd gains or loses an electron is missing, and so is any charge that needs one; formation energies were 0.5 eV off for Schottky and Frenkel pairs, nearly all in halides, and a like calculation of neutral oxygen vacancies was 0.8 eV off."}, "notes": ["Charges from +2 to −2 were calculated, in a supercell of 80 atoms whose images lie 11.0 Å apart. There, at one mean-value k-point, away from Γ, VASP relaxed 15 defect structures with PBEsol, and then, with r²SCAN, the best at each charge that the defect held. A relaxation stops, often at its first step in the second functional, once it is predicted to gain under 4 meV more in the first or 8 meV in the second, and that gain is counted. One that runs out of steps may have up to 50 meV left. The size correction (after Kumagai and Oba) uses a static permittivity of 25 to 31 by axis.", "The 4f electrons of Nd are held in the core, so any band edge, level or trapping that they would bring is left out.", "O₂ is taken as no richer than at 1000 K and 1 bar, and all else is at 0 K.", "The remaining notes are on the crystal's structure and ground state.", "The gap in r²SCAN is typically 20 to 30% too narrow, by our tests."], "caution": "Some of these results are doubtful; see the notes after them.", "values": {"host_band_gap_eV": 5.42, "stable_charges": [0], "further_charges_may_be_stable": true, "transition_levels": [], "formation_energy_with_fermi_level_at_valence_band_top_eV": {"0": 0.04}, "formation_energy_with_fermi_level_in_mid_gap_eV": 0.04, "growth_for_these_energies": {"favours_the_defect": "most", "chemical_potentials_from_elements_at_0_K_eV": {"Nd": -3.65, "La": -3.85}, "in_equilibrium_with": ["solid NdGaO₃ from the Materials Project"]}}, "structure": {"cell": {"a": 5.501, "b": 7.782, "c": 5.523}, "sites": [["La", "4c", 0.0203, 0.25, 0.4947], ["Ga", "4a", 0, 0, 0], ["O", "4c", -0.0086, 0.25, 0.9307], ["O", "8d", 0.2262, 0.5371, 0.7267]], "relaxed_in": "r²SCAN", "starting_structure": "a measured one from the Crystallography Open Database"}, "ground_state": {"method": "r²SCAN", "program": "our DFT code", "energy_above_hull_meV_per_atom": 0, "magnetic_order": "none"}, "notes_on_the_results": {"notes": ["Aligned by the mean electrostatic potential, HSE06's valence-band top lies 0.76 eV below r²SCAN's, and its conduction-band bottom 0.27 eV above r²SCAN's, whose gap is 4.38 eV with the supercell's settings. Unless it is said below, a deep level stays put while those edges move, so its depth changes by that edge's shift.", "The charges' crossing (+2/0) lies 0.27 eV above the valence-band top.", "At a charge of 0, it has 9 O at 2.39 to 3.03 Å, where La had 9 O at 2.41 to 2.94 Å. At a charge of +2, it has 10 O at 2.33 to 3.05 Å, where La had 9 O at 2.41 to 2.94 Å, and lies 0.3 Å off the site, and one O atom has moved 1.1 Å off its site. At a charge of +1 the defect has the localised hole. It is shared by two O, which close from 2.73 to 2.53 Å and hold 34% and 31% of its orbital.", "The following capture's numbers are only for information, and aren't settled, since the energy of one of its two charges isn't. At a charge of +1 the defect can capture an electron from the conduction-band bottom, which frees 4.98 eV. The atoms then move, by 2.4 amu^½ Å in mass-weighted distance, and give 0.85 eV to phonons, so the emission peaks at 4.13 eV. Of that relaxation, 0.32 eV is the correction for the cell's size, mostly for the ions' polarisation beyond it. The motion and its forces are only those within the cell. By the forces that set off that motion, the phonons' mean energy is 50 meV, and so the Huang–Rhys factor is 17. That makes the band 0.49 eV wide at half its height in the cold, and 0.56 eV at 300 K. The two states' parabolas cross 5.0 eV up, which is the classical barrier to capture without light. Any error in HSE06's gap passes into these energies.", "A hole traps itself beside it by 0.43 eV, and in the perfect crystal by 0.43 eV, so the defect hardly binds it, and the energy and levels at a charge of +1 aren't counted. Whether a charge more positive than 0 is stable isn't known, since that turns on an energy that this method can't give.", "These numbers aren't settled, and are only for information. With the Fermi level at the valence-band top, the formation energy came out at −0.51 eV at a charge of +2 and −0.39 eV at +1. A localised carrier's energy is from an orbital of the distorted cell without it, and moves with its band edge from r²SCAN to HSE06. Counted from the valence-band top, the runs put the level (+2/+1) at 0.11 eV and the level (+1/0) at 0.43 eV.", "An electron that might trap itself beside it wasn't sought. This Nd has no valence electron left to give once the defect's charge is 0, so at +2 the further holes are on the host's atoms, some of which may have formed a new bond. Only the nearest neighbours are listed, so longer bonds may be left out. HSE06 often makes so wide a gap too narrow, by a few tenths of an eV or, in the widest, by over 2 eV, so levels may lie further from one edge or both than is given, and one just inside the true gap may be missed. The edges' error also passes into the formation energies of charged states, and of those with a shallow or localised carrier."]}, "run_times": {"this_property": ["Our DFT code, r²SCAN single point (20 atoms, 36 k-points): 8 s on 4 vCPUs (AMD EPYC).", "Our DFT code, HSE06 single point with band energies (20 atoms, 24 k-points, bands at 4 k-points): 86 s on 16 vCPUs (AMD EPYC).", "Our DFT code, r²SCAN single point with band energies (20 atoms, 72 k-points, bands at 4 k-points): 15 s on 4 vCPUs (AMD EPYC).", "Our DFT code, r²SCAN DFPT Γ-point phonons, permittivity and Born charges with their ground state (20 atoms, 36 k-points, further k-points of its own for the field's response): 46 s on 16 vCPUs (AMD EPYC).", "pydefect, finite-size charge corrections, 23 runs: 2 to 3 s each on 4 vCPUs (Intel Xeon), summing to 49 s.", "Its runs, timed or not, include those on the perfect crystal, and any on an element, but not those behind its hull of competing phases."]}}